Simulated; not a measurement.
{"formula": "Cu2MgSnS4", "space_group": "I-42m", "property": "point defect", "of": {"defect": "interstitial H"}, "method": {"name": "HSE06 supercell at one k-point, with the atoms held where r²SCAN left them after a search in PBEsol, and corrected for its size", "program": "VASP 6.6.1, with our DFT code for the band gap and the permittivities, and pydefect 0.10.1 for the correction", "known_error": "Hydrogen's levels were 0.09 eV from measured ones on average in eight semiconductors."}, "notes": ["Charges from +1 to −1 were calculated, in a supercell of 48 atoms whose images lie 10.3 Å apart. There, at one mean-value k-point, away from Γ, VASP relaxed eleven defect structures with PBEsol, and then, with r²SCAN, the best at each charge that the defect held. A relaxation stops, often at its first step in the second functional, once it is predicted to gain under 4 meV more in the first or 8 meV in the second, and that gain is counted. One that runs out of steps may have up to 50 meV left. The size correction (after Kumagai and Oba) uses a static permittivity of 9.9 to 10.2 by axis.", "Only its likeliest places were calculated, so a lower one may have been missed. Only the nearest neighbours are listed, so longer bonds may be left out.", "The remaining notes are on the crystal's structure and ground state.", "r²SCAN puts Cu's and Ag's filled d levels too high, so such a compound's gap is typically 0.6 to 1.1 eV too narrow, and can close."], "caution": "Some of these results are doubtful; see the notes after them.", "structure": {"cell": {"a": 5.523, "c": 10.813}, "sites": [["Cu", "4d", 0, 0.5, 0.25], ["Mg", "2a", 0, 0, 0], ["Sn", "2b", 0, 0, 0.5], ["S", "8i", 0.2484, 0.2484, 0.3641]], "relaxed_in": "r²SCAN", "starting_structure": "a calculated one, made by putting other elements into a structure from the Materials Project or the Crystallography Open Database and relaxing it with the learned potential PET-OMat"}, "values": {"host_band_gap_eV": 1.48, "stable_charges": null, "transition_levels": [{"charges": "+1/-1", "above_valence_band_eV": null, "below_conduction_band_eV": null}]}, "ground_state": {"method": "r²SCAN", "program": "our DFT code", "energy_above_hull_meV_per_atom": 19, "magnetic_order": "none"}, "notes_on_the_results": {"notes": ["VASP then ran HSE06 on three of the defect's structures and on the perfect cell, with the atoms held. Those are the states that were stable in r²SCAN or might become so, and the hybrid hasn't tested any other charge. The valence-band top is the perfect cell's highest level, moved by r²SCAN's step from its k-point to the true top, and the gap of 1.5 eV is HSE06's by our DFT code. These values leave out spin–orbit coupling, which narrows the ground state's gap by 0.03 eV.", "As the Fermi level rises through the gap, the defect's charge seems to go from +1 to −1. (+1/−1) isn't settled: at a charge of 0, the search for a trapped electron found only one that has at most a quarter of its orbital on any one atom, and whose depth this method can't give. Whatever that state's energy, the charges +1 and −1 cross 1.15 eV above the valence-band top and 0.32 eV below the conduction-band bottom, so the donor level is at least that deep. The charge of −1 may not be stable at all, since the state at a charge of 0 may lie lower.", "Counting from the valence-band top, the study from r²SCAN's energies, in the same gap, has (+1/−1) at 1.14 eV.", "At a charge of +1, it has 1 S at 1.39 Å. At a charge of −1, it has 1 Sn at 1.82 Å and 1 Mg at 2.02 Å.", "These further numbers aren't settled. By HSE06's own states, at +1, 0 and −1, (+1/0) lies 0.05 eV inside the conduction band."]}, "run_times": {"this_property": ["Our DFT code, HSE06 single point with band energies (8 atoms, 5×5×5 k-mesh, bands at 1 k-point): 47 s on 16 vCPUs (AMD EPYC).", "Our DFT code, r²SCAN single point with band energies (8 atoms, 147 k-points, bands at 4 k-points): 9 s on 4 vCPUs (AMD EPYC).", "Our DFT code, r²SCAN DFPT Γ-point phonons, permittivity and Born charges with their ground state (8 atoms, 245 k-points, 980-point k-mesh for the density and further k-points of its own for the field's response): 80 s on 16 vCPUs (AMD EPYC).", "pydefect, finite-size charge corrections, 17 runs: 2 to 3 s each on 4 vCPUs, summing to 35 s.", "Its runs, timed or not, include those on the perfect crystal, and the semilocal search for the defect's structures."]}}